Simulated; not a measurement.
{"formula": "NaBH4", "space_group": "P4_2/nmc", "property": "Seebeck coefficient against doping and temperature", "of": {"carriers": "holes"}, "method": {"name": "Boltzmann equation at a constant relaxation time, on HSE06's bands with spin–orbit coupling, as our own script fitted them to its levels and r²SCAN's", "program": "The DFT code and BoltzTraP2 26.3.1", "known_error": "In our only tests with gaps over 1 eV in r²SCAN, on three oxides and TiCoSb, whose gaps reach 2.2 eV, it fell short of all 14 measured coefficients, typically by a third."}, "notes": ["BoltzTraP2 interpolated the bands from 195 k-points that symmetry leaves distinct, and misses further points near the edges by about 1 meV.", "Each mass is that of one parabolic band with as many holes and the same conductivity or Seebeck coefficient.", "The values without an axis are for grains of all orientations side by side.", "While one sign of carrier conducts, the coefficient depends on how the relaxation time changes with energy, and not on its length. The second set of values has scattering in proportion to the density of states, which in doped crystals missed measurements by more, nearly always falling short, and sometimes had the wrong sign.", "Doping only moves the Fermi level in the static crystal's bands, which is crude at 10²¹ per cm³. Phonon drag and polarons are left out, and whether the crystal can be so doped or so heated isn't calculated.", "The remaining notes are on the crystal's structure and ground state.", "The gap in r²SCAN is typically 20 to 30% too narrow, by our tests."], "caution": "Some of these results are doubtful; see the notes after them.", "values": {"net_doping_per_cm3": [1e+18, 1e+19, 1e+20, 1e+21], "seebeck_coefficient_microvolt_per_K": {"300 K": [665, 467, 274, 117], "600 K": [779, 581, 384, 203], "900 K": [839, 640, 443, 251]}, "seebeck_coefficient_with_scattering_by_density_of_states_microvolt_per_K": {"300 K": [596, 398, 206, 47], "600 K": [700, 502, 306, 131], "900 K": [771, 572, 376, 192]}, "seebeck_coefficient_by_axis_microvolt_per_K": {"a": {"300 K": [669, 471, 278, 122], "600 K": [783, 585, 388, 206], "900 K": [839, 641, 443, 251]}, "c": {"300 K": [646, 448, 254, 88], "600 K": [754, 556, 360, 183], "900 K": [834, 635, 438, 253]}}, "conductivity_over_relaxation_time_1e18_per_ohm_m_s": {"300 K": [0.012, 0.12, 1.1, 9.7], "600 K": [0.0091, 0.09, 0.9, 8.2], "900 K": [0.0077, 0.077, 0.77, 7.3]}, "conductivity_over_relaxation_time_by_axis_1e18_per_ohm_m_s": {"a": {"300 K": [0.014, 0.14, 1.4, 12], "600 K": [0.012, 0.12, 1.2, 11], "900 K": [0.01, 0.1, 1.0, 9.6]}, "c": {"300 K": [0.0062, 0.062, 0.6, 4.3], "600 K": [0.0039, 0.039, 0.38, 3.2], "900 K": [0.0031, 0.031, 0.31, 2.9]}}, "fermi_level_below_the_valence_band_top_eV": {"300 K": [-0.13, -0.07, -0.01, 0.08], "600 K": [-0.34, -0.22, -0.1, 0.04], "900 K": [-0.56, -0.39, -0.21, -0.02]}, "conductivity_mass_in_electron_masses": {"300 K": [2.4, 2.4, 2.5, 2.9], "600 K": [3.1, 3.1, 3.1, 3.4], "900 K": [3.6, 3.6, 3.7, 3.8]}, "seebeck_mass_in_electron_masses": {"300 K": [3.8, 3.8, 3.8, 4.3], "600 K": [4.6, 4.6, 4.6, 4.9], "900 K": [4.8, 4.8, 4.8, 4.9]}, "highest_power_factor_over_relaxation_time_1e10_W_per_m_K2_s": {"300 K": 13, "600 K": 34, "900 K": 46}, "doping_at_that_power_factor_per_cm3": {"300 K": 1e+21, "600 K": 1e+21, "900 K": 1e+21}, "seebeck_coefficient_at_that_power_factor_microvolt_per_K": {"300 K": 118, "600 K": 203, "900 K": 251}, "gap_of_these_bands_eV": 7.62}, "structure": {"origin_choice": 2, "cell": {"a": 4.294, "c": 5.802}, "sites": [["Na", "2a", 0.75, 0.25, 0.75], ["B", "2b", 0.75, 0.25, 0.25], ["H", "8g", 0.25, 0.5175, 0.6295]], "relaxed_in": "r²SCAN", "starting_structure": "a calculated one from the Materials Project"}, "ground_state": {"method": "r²SCAN", "program": "dft", "energy_above_hull_meV_per_atom": 0, "magnetic_order": "none"}, "notes_on_the_results": {"notes": ["The bands are r²SCAN's, corrected by a fit to HSE06's own levels at 60 k-points. Near the edges the fit misses a point that is left out of it by about 1 meV, on average.", "The bands have a gap of 7.62 eV, against a gap of 6.84 eV in r²SCAN with spin–orbit coupling.", "Within 0.3 eV of their top, the valence bands have maxima at Γ (one valley, shared by 2 bands).", "The highest power factor is sought among the dopings of 10¹⁷ to 10²¹ per cm³ that give the coefficient the carriers' own sign, and leave the Fermi level within 0.5 eV of the gap. At 600 and 900 K it is still rising at one of those limits."]}, "run_times": {"this_property": ["r²SCAN+SOC single point with band energies, 3 runs (12 atoms, 96 k-points): from 6 s (bands at 48 k-points) to 8 s (bands at 122 k-points) on 16 vCPUs (AMD EPYC), summing to 21 s.", "r²SCAN+SOC single point with band energies, 3 runs (12 atoms, 96 k-points): from 6 s (bands at 12 k-points) to 7 s (bands at 5 k-points) on 4 vCPUs (AMD EPYC), summing to 19 s.", "Gaussian-process model of a hybrid's correction to the bands, 3 runs: 1 s each on 4 vCPUs (Intel Xeon), summing to 3 s.", "HSE06+SOC single point with band energies, 2 runs (12 atoms, 54 k-points, light settings): 22 s (bands at 20 k-points) and 24 s (bands at 28 k-points) on 16 vCPUs (AMD EPYC).", "BoltzTraP2, band interpolation and Boltzmann transport (12 atoms, 9 bands, 195 irreducible k-points): 5 s on 4 vCPUs (Intel Xeon).", "BoltzTraP2, band interpolation and search for valleys (12 atoms, 9 bands, 195 irreducible k-points): 2 s on 4 vCPUs (Intel Xeon).", "Together these used 20 vCPU-minutes."]}}